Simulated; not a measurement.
{"formula": "C2H12F5N6Sb", "space_group": "C2/m", "property": "refractive index and optical absorption", "method": {"name": "r²SCAN+rVV10 by independent particles, moved to HSE06's gap, without excitons, local fields, phonons or spin–orbit coupling", "program": "dft", "known_error": "In our tests on three crystals of molecules or rare-gas atoms the refractive index was 6 to 9% too high, partly because their relaxed cells are denser than the measured ones."}, "notes": ["If p, d or f levels of Sb form a band edge, spin–orbit coupling mixes them, which can brighten a weak or forbidden transition, though not one that parity forbids, and can shrink the spread between polarisations.", "The onsets rest on HSE06's gap, which is too narrow in such crystals, and leave out excitons, which lower a real edge and so take back much of that error, or reverse it. In our two tests, that gap lay 0.3 and 0.4 eV above the measured edge of absorption.", "Coordinates of k are in the reciprocal axes of the conventional cell.", "The remaining notes are on the crystal's structure and ground state.", "In a crystal of molecules, the gap in r²SCAN+rVV10 was typically 35 to 45% narrower than by G₀W₀ in our tests."], "structure": {"cell": {"a": 15.875, "b": 8.418, "c": 9.466, "beta": 124.34}, "sites": [["Sb", "4i", 0.1542, 0, 0.1245], ["C", "4i", 0.1858, 0, 0.6452], ["C", "4i", 0.4905, 0, 0.1966], ["N", "4i", 0.2141, 0, 0.8078], ["N", "4i", 0.4209, 0, 0.7875], ["N", "8j", 0.0537, 0.3626, 0.8119], ["N", "8j", 0.171, 0.1372, 0.5647], ["H", "8j", 0.0177, 0.2615, 0.8068], ["H", "8j", 0.1127, 0.3947, 0.2226], ["H", "8j", 0.1219, 0.3586, 0.8257], ["H", "8j", 0.155, 0.1394, 0.4445], ["H", "8j", 0.1876, 0.2403, 0.6302], ["H", "8j", 0.2339, 0.1045, 0.872], ["F", "4i", 0.2627, 0, 0.3677], ["F", "8j", 0.1017, 0.1714, 0.2174], ["F", "8j", 0.2543, 0.1686, 0.1347]], "relaxed_in": "r²SCAN+rVV10", "starting_structure": "a measured one from the Crystallography Open Database"}, "values": {"refractive_index_at_long_wavelengths": 1.55, "electronic_permittivity": 2.39, "refractive_index_at_589_nm": 1.56, "refractive_index_at_589_nm_by_polarisation": {"at 56° from c": 1.51, "at 21° from a": 1.57, "along b": 1.61}, "birefringence_at_long_wavelengths": 0.1, "birefringence_at_589_nm": 0.106, "abbe_number": 44, "onset_of_direct_absorption_at_1_per_μm_eV": 6.43, "onset_above_band_gap_eV": 0.15, "onset_of_direct_absorption_at_10_per_μm_eV": 6.65, "direct_absorption_at_589_nm_per_μm": 0, "efficiency_of_an_ideal_solar_cell_0.5_μm_thick_by_direct_absorption_percent": 0.0}, "ground_state": {"method": "r²SCAN+rVV10", "program": "dft", "energy_above_hull_meV_per_atom": 7, "magnetic_order": "none"}, "notes_on_the_results": {"notes": ["Every transition is moved up by 0.92 eV, which makes the least direct gap 6.41 eV, as in HSE06. The band gap in HSE06 is 6.28 eV, and without phonons nothing is absorbed between the two.", "The transition across r²SCAN+rVV10's least direct gap, at the zone-boundary point k = (0, 0, 0.5), is forbidden or nearly so: its Kane energy 2|p|²/m is under 0.01 eV. The first transition at that point whose mean Kane energy is 1 eV or more lies 0.11 eV higher.", "Some polarisation reaches 1 per μm at 6.41 eV, and at 6.50 eV all of them do, a spread of 0.09 eV. The first polarisation lies nearly perpendicular to the bc plane and the last along b, 90° apart.", "Up to 13 eV, the mean ε₂, smoothed by 0.1 eV, has peaks of 3.3 at 7.0 eV, 3.7 at 7.7 eV, 1.2 at 10.1 eV and 1.3 at 11.7 eV.", "The remaining notes are on the crystal's structure and ground state.", "Its volume ends 7% smaller than in the measured structure from which it began. The calculation leaves out thermal and zero-point expansion."]}, "run_times": {"this_property": ["HSE06 single point with band energies (52 atoms, 16 k-points, bands at 6 k-points): 51 s on 16 vCPUs (Intel Xeon).", "r²SCAN+rVV10 single point with independent-particle optics (52 atoms, 36 k-points, 226 bands, k·p interpolation between the k-points): 24 s on 16 vCPUs (AMD EPYC).", "r²SCAN+rVV10 single point with independent-particle optics (52 atoms, 36 k-points, 1 k-point for the optics, 85 empty bands): 18 s on 16 vCPUs (AMD EPYC).", "Together these used 25 vCPU-minutes."]}}